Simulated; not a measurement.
{"formula": "Y2NiPdGa4", "space_group": "Amm2", "property": "orbital make-up of the electronic states", "method": {"name": "r²SCAN, with Löwdin's projections of the states", "program": "our DFT code", "known_error": "In our tests on 61 crystals, our DFT code and VASP agreed within 0.05 eV on a centre and 1 point on a share nine times in ten, but another choice of orbitals often changes a share by 10 to 60% of itself, and typically moves a centre by 0.1 eV, or by 0.3 for an early metal's d and 0.7 for a metal's p."}, "notes": ["Our DFT code projects the states on free atoms' orbitals, made orthogonal by Löwdin's method, and our own script averages over energy, so counts and shares are approximate.", "A shell's centre is the mean energy of the middle 80% of its filled states, over all its element's atoms, and its marks are the means around their 10% and 90% points. Its count includes its share of the bonds, so a formally empty shell has one too.", "Energies are from the Fermi level, and states are counted down to −12 eV, or −17 for Y 4d, Ga 4s and Ga 4p. A shell may have gaps between its marks, so its centre is a mean and needn't be a level. Weight in a distant band can pull a mark far out, and the centre too.", "Densities of states are of both spins, and are converged to about 5%, except beside narrow peaks and in dips. Those at the Fermi level are averaged over about 0.1 eV, so beside a steep edge they take in its tail.", "The rest of the states lies in shells that aren't named, such as most elements' outer s, or in no orbital, as between the atoms. Most metals' empty p shells aren't projected on, so their neighbours' counts and shares take in part of that weight.", "The d shell of Y is wide enough to take in part of the neighbours' states, so its weight in the filled states and at the Fermi level can be too high."], "values": {"filled_shells": {"Y 4d": {"electrons_per_atom": 2.1, "centre_eV": -2.49, "lower_mark_eV": -6.8, "upper_mark_eV": -0.3}, "Ni 3d": {"electrons_per_atom": 8.8, "centre_eV": -1.79, "lower_mark_eV": -2.7, "upper_mark_eV": -0.9}, "Pd 4d": {"electrons_per_atom": 9.2, "centre_eV": -3.73, "lower_mark_eV": -5.1, "upper_mark_eV": -2.3}, "Ga 4s": {"electrons_per_atom": 1.1, "centre_eV": -6.64, "lower_mark_eV": -9.0, "upper_mark_eV": -2.3}, "Ga 4p": {"electrons_per_atom": 2.3, "centre_eV": -2.85, "lower_mark_eV": -7.0, "upper_mark_eV": -0.5}}, "states_at_the_fermi_level_per_eV_per_atom": 0.39, "mean_states_per_eV_per_atom_in_ranges_from_the_fermi_level": {"−1.5 to 0 eV": 0.66, "−0.3 to 0 eV": 0.49, "0 to 0.3 eV": 0.31, "0 to 1.5 eV": 0.36}, "shares_at_the_fermi_level_percent": {"Y 4d": 40, "Ga 4p": 34, "Ni 3d": 12, "Pd 4d": 5, "Ga 4s": 3, "the rest": 6}, "states_at_the_fermi_level_per_eV_per_atom_of_its_element": {"Y 4d": 0.63, "Ni 3d": 0.38, "Pd 4d": 0.15, "Ga 4s": 0.025, "Ga 4p": 0.26}}, "structure": {"cell": {"a": 6.609, "b": 4.26, "c": 10.072}, "sites": [["Y", "2a", 0, 0, 0], ["Y", "2b", 0.5, 0, 0.1603], ["Ni", "2a", 0, 0, 0.2853], ["Pd", "2b", 0.5, 0, 0.8738], ["Ga", "4c", 0.1892, 0, 0.7141], ["Ga", "4c", 0.2974, 0, 0.4426]], "relaxed_in": "r²SCAN", "starting_structure": "a calculated one from the Open Quantum Materials Database"}, "ground_state": {"method": "r²SCAN", "program": "our DFT code", "energy_above_hull_meV_per_atom": 21, "magnetic_order": "none"}, "notes_on_the_results": {"notes": ["Within 1.5 eV of the Fermi level the density of states, per eV and atom and averaged over about 0.1 eV, is highest (1.11) at the lower end of that range. Within 1.5 eV of the Fermi level it is lowest (0.20) at +0.65 eV."]}, "run_times": {"this_property": ["Our DFT code, r²SCAN single point with density of states (8 atoms, 486 k-points, 2,890-point k-mesh for the density of states): 50 s on 16 vCPUs (AMD EPYC)."]}}